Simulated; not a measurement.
{"formula": "LiBi3O4Cl2", "space_group": "Amm2", "property": "orbital make-up of the electronic states", "method": {"name": "r²SCAN, with Löwdin's projections of the states", "program": "our DFT code", "known_error": "In our tests on 61 crystals, our DFT code and VASP agreed within 0.05 eV on a centre and 1 point on a share nine times in ten, but another choice of orbitals often changes a share by 10 to 60% of itself, and typically moves a centre by 0.1 eV, or by 0.3 for an early metal's d and 0.7 for a metal's p."}, "notes": ["Our DFT code projects the states on free atoms' orbitals, made orthogonal by Löwdin's method, and our own script averages over energy, so counts and shares are approximate.", "A shell's centre is the mean energy of the middle 80% of its filled states, over all its element's atoms, and its marks are the means around their 10% and 90% points. Its count includes its share of the bonds, so a formally empty shell has one too.", "What a shell has below the lowest energy that is counted, as in the 2s bands of N, O and F, is left out, so its count can be short.", "Energies are from the valence-band top, and states are counted down to −12 eV, or −17 for Bi 6s. A shell may have gaps between its marks, so its centre is a mean and needn't be a level. Weight in a distant band can pull a mark far out, and the centre too.", "The shares of the highest filled and the lowest empty state are means over any states that are degenerate with them. Those within 0.3 eV can differ, since a flatter band nearby can outweigh that state.", "The rest of the states lies in shells that aren't named, such as most elements' outer s, or in no orbital, as between the atoms. Most metals' empty p shells aren't projected on, so their neighbours' counts and shares take in part of that weight.", "These states are calculated without spin–orbit coupling, which would split Bi 6p.", "The remaining notes are on the crystal's structure and ground state.", "With spin–orbit coupling a gap in r²SCAN is usually too narrow, so it needn't be nearer the real one than the gap without."], "values": {"filled_shells": {"Bi 6s": {"electrons_per_atom": 1.7, "centre_eV": -8.07, "lower_mark_eV": -9.9, "upper_mark_eV": -0.9}, "Bi 6p": {"electrons_per_atom": 1.4, "centre_eV": -3.18, "lower_mark_eV": -4.6, "upper_mark_eV": -1.1}, "O 2p": {"electrons_per_atom": 5.0, "centre_eV": -2.3, "lower_mark_eV": -5.5, "upper_mark_eV": -0.6}, "Cl 3p": {"electrons_per_atom": 5.6, "centre_eV": -1.56, "lower_mark_eV": -3.2, "upper_mark_eV": -0.7}}, "shares_within_0.3_eV_of_the_valence_band_top_percent": {"O 2p": 48, "Cl 3p": 27, "Bi 6s": 16, "Bi 6p": 7, "the rest": 2}, "shares_within_0.3_eV_of_the_conduction_band_bottom_percent": {"Bi 6p": 73, "O 2p": 6, "Bi 6s": 5, "Cl 3p": 2, "the rest": 14}, "shares_of_the_highest_filled_state_percent": {"O 2p": 38, "Cl 3p": 38, "Bi 6s": 16, "Bi 6p": 7, "the rest": 1}, "shares_of_the_lowest_empty_state_percent": {"Bi 6p": 75, "O 2p": 3, "Bi 6s": 3, "Cl 3p": 2, "the rest": 17}}, "structure": {"cell": {"a": 5.453, "b": 5.458, "c": 12.173}, "sites": [["Li", "2a", 0, 0, 0], ["Bi", "2a", 0, 0, 0.3543], ["Bi", "2b", 0.5, 0, 0.5451], ["Bi", "2b", 0.5, 0, 0.8576], ["O", "8f", 0.2527, 0.2463, 0.45], ["Cl", "2a", 0, 0, 0.7127], ["Cl", "2b", 0.5, 0, 0.2026]], "relaxed_in": "r²SCAN", "starting_structure": "a calculated one from the Materials Project"}, "ground_state": {"method": "r²SCAN", "program": "our DFT code", "energy_above_hull_meV_per_atom": 6, "magnetic_order": "none"}, "notes_on_the_results": {"notes": ["The remaining notes are on the crystal's structure and ground state.", "The crystal lies 6 meV per atom above another structure of this formula, one from the Materials Project in space group Cmcm.", "Without spin–orbit coupling, a wide gap in r²SCAN of an oxide of Bi is typically within about 10% of the measured edge of absorption."]}, "run_times": {"this_property": ["Our DFT code, r²SCAN single point with density of states (10 atoms, 5×5×5 k-mesh, 1,210-point k-mesh for the density of states): 45 s on 16 vCPUs (Intel Xeon)."]}}